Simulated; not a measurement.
{"formula": "C6H4N2O7", "space_group": "P2_1", "property": "Bader charges", "method": {"name": "r²SCAN+rVV10, with Bader's analysis of the density", "program": "our DFT code", "known_error": "In our tests on over 100 crystals, our DFT code's and VASP's mean charges of an element differed by 0.01 e in the median, and by about 0.3 e at most, in perchlorates, where our DFT code's match a calculation with all the electrons."}, "notes": ["Sites are numbered by element in the order of the structure's list, and are given only where an element's atoms differ by 0.05 e or more.", "A Bader charge is not an oxidation state: in a salt it's usually smaller, and in an alloy it also counts how the atoms share the space.", "Our own script averages the atoms' charges, and gives any maximum of the density on a bond between two like atoms of a non-metal or metalloid to those atoms.", "The remaining notes are on the crystal's structure and ground state.", "In a crystal of molecules, the gap in r²SCAN+rVV10 was typically 35 to 45% narrower than by G₀W₀ in our tests."], "values": {"mean_charges_e": {"C": 0.5, "H": 0.53, "O": -0.8, "N": 0.26}, "charges_of_unlike_sites_e": {"C1": 0.67, "C2": 0.79, "C3": 0.38, "C4": 0.08, "C5": 0.39, "C6": 0.69, "H1": 0.13, "H2": 0.66, "H3": 0.66, "H4": 0.66, "O1": -0.46, "O2": -1.19, "O3": -1.17, "O4": -0.54, "O5": -1.2, "O6": -0.52, "O7": -0.54, "N1": 0.3, "N2": 0.22}, "mean_basin_volumes_Å3": {"C": 8.3, "H": 2.5, "O": 14.5, "N": 7.0}}, "structure": {"cell": {"a": 6.384, "b": 4.774, "c": 11.51, "beta": 92.25}, "sites": [["C", "2a", 0.0629, 0, 0.3616], ["C", "2a", 0.0872, 0.3757, 0.2128], ["C", "2a", 0.115, 0.7987, 0.8305], ["C", "2a", 0.1346, 0.433, 0.6822], ["C", "2a", 0.1761, 0.2243, 0.3102], ["C", "2a", 0.2229, 0.5714, 0.7781], ["H", "2a", 0.2211, 0.2643, 0.6436], ["H", "2a", 0.2843, 0.9129, 0.4694], ["H", "2a", 0.3284, 0.595, 0.2084], ["H", "2a", 0.4441, 0.5915, 0.8901], ["O", "2a", 0.1291, 0.1485, 0.9684], ["O", "2a", 0.1404, 0.8474, 0.4491], ["O", "2a", 0.19, 0.5791, 0.1647], ["O", "2a", 0.3866, 0.8574, 0.9645], ["O", "2a", 0.408, 0.4828, 0.8174], ["O", "2a", 0.456, 0.1627, 0.4383], ["O", "2a", 0.4738, 0.4967, 0.3131], ["N", "2a", 0.2115, 0.9443, 0.926], ["N", "2a", 0.3746, 0.2967, 0.3554]], "relaxed_in": "r²SCAN+rVV10", "starting_structure": "a measured one from the Crystallography Open Database"}, "ground_state": {"method": "r²SCAN+rVV10", "program": "our DFT code", "energy_above_hull_meV_per_atom": 500, "magnetic_order": "none"}, "run_times": {"this_property": ["Our DFT code, r²SCAN+rVV10 single point with Bader charges (38 atoms, 120 k-points): 23 s on 16 vCPUs (AMD EPYC)."]}}